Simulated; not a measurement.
{"formula": "C17H12BrClN2O", "space_group": "P-1", "property": "electric field gradients and quadrupole couplings", "method": {"name": "r²SCAN+rVV10", "program": "dft", "known_error": "In our tests on 74 crystals, 83 quadrupole couplings of various elements lay typically 10% from the measured ones, and within 25% four times in five, though small ones can be far off."}, "notes": ["The gradients are for atoms at rest. Vzz is the tensor's principal value of largest size. A coupling is the size of eQVzz/h, for the isotope's tabulated quadrupole moment Q (Stone, IAEA, INDC(NDS)-0833, 2021). A site's number counts its element's sites in the structure's order.", "Our tests had no ²H, and no ¹⁴N in a molecule. Where water or a CH₃, NH₃ or NH₄ group turns, a measured coupling is an average, and can be far smaller.", "The remaining notes are on the crystal's structure and ground state.", "In a crystal of molecules, the gap in r²SCAN+rVV10 was typically 35 to 45% narrower than by G₀W₀ in our tests."], "values": {"sites": {"C1": {"Vzz_1e21_V_per_m2": 2.02, "asymmetry": 0.12}, "C2": {"Vzz_1e21_V_per_m2": 2.39, "asymmetry": 0.52}, "C3": {"Vzz_1e21_V_per_m2": 2.46, "asymmetry": 0.23}, "C4": {"Vzz_1e21_V_per_m2": 3.55, "asymmetry": 0.45}, "C5": {"Vzz_1e21_V_per_m2": 2.99, "asymmetry": 0.05}, "C6": {"Vzz_1e21_V_per_m2": -2.26, "asymmetry": 0.42}, "C7": {"Vzz_1e21_V_per_m2": -1.59, "asymmetry": 0.8}, "C8": {"Vzz_1e21_V_per_m2": -3.53, "asymmetry": 0.63}, "C9": {"Vzz_1e21_V_per_m2": 2.99, "asymmetry": 0.06}, "C10": {"Vzz_1e21_V_per_m2": 4.88, "asymmetry": 0.31}, "C11": {"Vzz_1e21_V_per_m2": 2.39, "asymmetry": 0.26}, "C12": {"Vzz_1e21_V_per_m2": 2.52, "asymmetry": 0.46}, "C13": {"Vzz_1e21_V_per_m2": 2.81, "asymmetry": 0.07}, "C14": {"Vzz_1e21_V_per_m2": -3.44, "asymmetry": 0.68}, "C15": {"Vzz_1e21_V_per_m2": 2.61, "asymmetry": 0.23}, "C16": {"Vzz_1e21_V_per_m2": 2.81, "asymmetry": 0.01}, "C17": {"Vzz_1e21_V_per_m2": 2.68, "asymmetry": 0.23}, "H1": {"Vzz_1e21_V_per_m2": 2.95, "asymmetry": 0.06, "isotope": "2H", "quadrupole_coupling_size_MHz": 0.204, "highest_NQR_line_MHz": 0.156}, "H2": {"Vzz_1e21_V_per_m2": 2.67, "asymmetry": 0.05, "isotope": "2H", "quadrupole_coupling_size_MHz": 0.185, "highest_NQR_line_MHz": 0.141}, "H3": {"Vzz_1e21_V_per_m2": 2.84, "asymmetry": 0.08, "isotope": "2H", "quadrupole_coupling_size_MHz": 0.196, "highest_NQR_line_MHz": 0.151}, "H4": {"Vzz_1e21_V_per_m2": 2.72, "asymmetry": 0.08, "isotope": "2H", "quadrupole_coupling_size_MHz": 0.188, "highest_NQR_line_MHz": 0.145}, "H5": {"Vzz_1e21_V_per_m2": 2.87, "asymmetry": 0.08, "isotope": "2H", "quadrupole_coupling_size_MHz": 0.199, "highest_NQR_line_MHz": 0.153}, "H6": {"Vzz_1e21_V_per_m2": 2.89, "asymmetry": 0.08, "isotope": "2H", "quadrupole_coupling_size_MHz": 0.2, "highest_NQR_line_MHz": 0.154}, "H7": {"Vzz_1e21_V_per_m2": 2.83, "asymmetry": 0.07, "isotope": "2H", "quadrupole_coupling_size_MHz": 0.196, "highest_NQR_line_MHz": 0.15}, "H8": {"Vzz_1e21_V_per_m2": 2.78, "asymmetry": 0.07, "isotope": "2H", "quadrupole_coupling_size_MHz": 0.192, "highest_NQR_line_MHz": 0.148}, "H9": {"Vzz_1e21_V_per_m2": 2.45, "asymmetry": 0.03, "isotope": "2H", "quadrupole_coupling_size_MHz": 0.169, "highest_NQR_line_MHz": 0.128}, "H10": {"Vzz_1e21_V_per_m2": 2.91, "asymmetry": 0.06, "isotope": "2H", "quadrupole_coupling_size_MHz": 0.201, "highest_NQR_line_MHz": 0.154}, "H11": {"Vzz_1e21_V_per_m2": 2.9, "asymmetry": 0.07, "isotope": "2H", "quadrupole_coupling_size_MHz": 0.2, "highest_NQR_line_MHz": 0.154}, "H12": {"Vzz_1e21_V_per_m2": 2.87, "asymmetry": 0.07, "isotope": "2H", "quadrupole_coupling_size_MHz": 0.198, "highest_NQR_line_MHz": 0.152}, "O": {"Vzz_1e21_V_per_m2": -18.3, "asymmetry": 0.28, "isotope": "17O", "quadrupole_coupling_size_MHz": 11.3, "highest_NQR_line_MHz": 3.35}, "N1": {"Vzz_1e21_V_per_m2": -6.0, "asymmetry": 0.5, "isotope": "14N", "quadrupole_coupling_size_MHz": 2.97, "highest_NQR_line_MHz": 2.6}, "N2": {"Vzz_1e21_V_per_m2": -9.13, "asymmetry": 0.58, "isotope": "14N", "quadrupole_coupling_size_MHz": 4.51, "highest_NQR_line_MHz": 4.05}, "Br": {"Vzz_1e21_V_per_m2": 73.1, "asymmetry": 0.09, "isotope": "79Br", "quadrupole_coupling_size_MHz": 546, "highest_NQR_line_MHz": 273}, "Cl": {"Vzz_1e21_V_per_m2": 34.8, "asymmetry": 0.11, "Vzz_axis": "towards a neighbouring C", "isotope": "35Cl", "quadrupole_coupling_size_MHz": 68.7, "highest_NQR_line_MHz": 34.4}}}, "structure": {"cell": {"a": 6.554, "b": 9.96, "c": 11.943, "alpha": 108.66, "beta": 95.96, "gamma": 94.81}, "sites": [["C", "2i", -0.0052, 0.1999, 0.1147], ["C", "2i", 0.0074, 0.8885, 0.2635], ["C", "2i", 0.0278, 0.8913, 0.5813], ["C", "2i", 0.091, 0.2459, 0.8345], ["C", "2i", 0.1151, 0.0129, 0.6751], ["C", "2i", 0.1138, 0.177, 0.0222], ["C", "2i", 0.1524, 0.7151, 0.9094], ["C", "2i", 0.1851, 0.1309, 0.4501], ["C", "2i", 0.2217, 0.9151, 0.2949], ["C", "2i", 0.2889, 0.0965, 1.0039], ["C", "2i", 0.3114, 0.0364, 0.3881], ["C", "2i", 0.3169, 0.6575, 0.8424], ["C", "2i", 0.3607, 0.6943, 0.7433], ["C", "2i", 0.3671, 0.4541, 0.2826], ["C", "2i", 0.4062, 0.4927, 0.1842], ["C", "2i", 0.4345, 0.563, 0.8767], ["C", "2i", 0.5173, 0.6379, 0.6799], ["H", "2i", 0.0172, 0.1612, 0.1893], ["H", "2i", 0.0375, 0.3403, 0.8194], ["H", "2i", 0.1231, 0.8164, 0.5312], ["H", "2i", 0.2586, 0.2543, 0.8399], ["H", "2i", 0.281, 0.0327, 0.7015], ["H", "2i", 0.2713, 0.7671, 0.7147], ["H", "2i", 0.3193, 0.8404, 0.2464], ["H", "2i", 0.3143, 0.564, 0.1548], ["H", "2i", 0.3285, 0.0473, 0.0727], ["H", "2i", 0.3976, 0.5334, 0.9525], ["H", "2i", 0.4773, 0.0568, 0.4147], ["H", "2i", 0.4524, 0.336, 0.3985], ["O", "2i", 0.3886, 0.0819, 0.9207], ["N", "2i", 0.0359, 0.2484, 0.9502], ["N", "2i", 0.1249, 0.6873, 0.0106], ["Br", "2i", 0.1504, 0.5292, 0.3683], ["Cl", "2i", 0.2969, 0.2776, 0.5713]], "relaxed_in": "r²SCAN+rVV10", "starting_structure": "a measured one from the Crystallography Open Database"}, "ground_state": {"method": "r²SCAN+rVV10", "program": "dft", "energy_above_hull_meV_per_atom": 318, "magnetic_order": "none"}, "notes_on_the_results": {"notes": ["By Löwdin's projections, Cl's p orbital along the axis of Vzz holds 1.27 electrons, and the two across it 1.93 each on average. These counts move charge from anions to cations, so they compare only between sites with like neighbours, and to about 0.03 electron. In our tests such counts followed large changes of a gradient, but not always those of about 10%.", "The remaining notes are on the crystal's structure and ground state.", "Its volume ends 7% smaller than in the measured structure from which it began. The calculation leaves out thermal and zero-point expansion."]}, "run_times": {"this_property": ["r²SCAN+rVV10 single point with electric field gradients (68 atoms, 60 k-points): 24 s on 16 vCPUs (AMD EPYC).", "r²SCAN+rVV10 single point (68 atoms, 60 k-points): 85 s on 16 vCPUs (Intel Xeon).", "Together these used 29 vCPU-minutes."]}}